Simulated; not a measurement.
{"formula": "Cs4BaV6O18", "space_group": "R3c", "property": "electric field gradients and quadrupole couplings", "method": {"name": "r²SCAN", "program": "dft", "known_error": "In our tests on 74 crystals, 83 quadrupole couplings of various elements lay typically 10% from the measured ones, and within 25% four times in five, though small ones can be far off."}, "notes": ["The gradients are for atoms at rest. Vzz is the tensor's principal value of largest size. A coupling is the size of eQVzz/h, for the isotope's tabulated quadrupole moment Q (Stone, IAEA, INDC(NDS)-0833, 2021). A site's number counts its element's sites in the structure's order.", "The remaining notes are on the crystal's structure and ground state.", "In a chromate or an alkali metal's vanadate, the gap in r²SCAN can be too wide, as four were by 15 to 23% in our tests."], "caution": "Some of these results are doubtful; see the notes after them.", "structure": {"cell": {"a": 13.991, "c": 19.894}, "sites": [["Cs", "6a", 0, 0, 0], ["Cs", "18b", 0.0098, 0.4145, 0.0062], ["Ba", "6a", 0, 0, 0.2309], ["V", "18b", 0.0569, 0.2426, 0.1417], ["V", "18b", 0.1284, 0.4047, 0.5329], ["O", "18b", 0.0077, 0.3364, 0.8241], ["O", "18b", 0.031, 0.5155, 0.7395], ["O", "18b", 0.0283, 0.2078, 0.9229], ["O", "18b", 0.099, 0.5473, 0.3762], ["O", "18b", 0.1532, 0.0386, 0.1248], ["O", "18b", 0.1892, 0.0839, 0.8118]], "relaxed_in": "r²SCAN", "starting_structure": "a calculated one from the Materials Project"}, "values": {"sites": {"Cs1": {"Vzz_1e21_V_per_m2": -2.85, "asymmetry": 0.0, "isotope": "133Cs", "quadrupole_coupling_size_MHz": 0.236, "highest_NQR_line_MHz": 0.051}, "Cs2": {"Vzz_1e21_V_per_m2": 6.11, "asymmetry": 0.98, "isotope": "133Cs", "quadrupole_coupling_size_MHz": 0.506, "highest_NQR_line_MHz": 0.097}, "Ba": {"Vzz_1e21_V_per_m2": 1.71, "asymmetry": 0.0, "isotope": "137Ba", "quadrupole_coupling_size_MHz": 9.77, "highest_NQR_line_MHz": 4.89}, "V1": {"Vzz_1e21_V_per_m2": 2.23, "asymmetry": 0.22, "Vzz_axis": "at 82° to its shortest bond (to O)", "isotope": "51V", "quadrupole_coupling_size_MHz": 2.8, "highest_NQR_line_MHz": 0.597}, "V2": {"Vzz_1e21_V_per_m2": -3.57, "asymmetry": 0.51, "Vzz_axis": "at 40° to its shortest bond (to O)", "isotope": "51V", "quadrupole_coupling_size_MHz": 4.49, "highest_NQR_line_MHz": 0.937}, "O1": {"Vzz_1e21_V_per_m2": 4.11, "asymmetry": 0.31, "isotope": "17O", "quadrupole_coupling_size_MHz": 2.54, "highest_NQR_line_MHz": 0.749}, "O2": {"Vzz_1e21_V_per_m2": 4.18, "asymmetry": 0.74, "isotope": "17O", "quadrupole_coupling_size_MHz": 2.59, "highest_NQR_line_MHz": 0.715}, "O3": {"Vzz_1e21_V_per_m2": -2.89, "asymmetry": 0.77, "isotope": "17O", "quadrupole_coupling_size_MHz": 1.79, "highest_NQR_line_MHz": 0.492}, "O4": {"Vzz_1e21_V_per_m2": -2.21, "asymmetry": 0.68, "isotope": "17O", "quadrupole_coupling_size_MHz": 1.37, "highest_NQR_line_MHz": 0.382}, "O5": {"Vzz_1e21_V_per_m2": -2.29, "asymmetry": 0.42, "isotope": "17O", "quadrupole_coupling_size_MHz": 1.42, "highest_NQR_line_MHz": 0.412}, "O6": {"Vzz_1e21_V_per_m2": -3.13, "asymmetry": 0.21, "isotope": "17O", "quadrupole_coupling_size_MHz": 1.94, "highest_NQR_line_MHz": 0.576}}}, "ground_state": {"method": "r²SCAN", "program": "dft", "energy_above_hull_meV_per_atom": 0, "magnetic_order": "none"}, "notes_on_the_results": {"notes": ["By Löwdin's projections, V1's d orbitals hold 3.29 electrons, and dxy + dx²−y² − (dxz + dyz)/2 − dz² is +0.17, with z along the axis of Vzz; V2's d orbitals hold 3.29 electrons, and dxy + dx²−y² − (dxz + dyz)/2 − dz² is −0.21, with z along the axis of Vzz. These counts move charge from anions to cations, so they compare only between sites with like neighbours, and to about 0.03 electron. A positive imbalance makes Vzz more positive, but uneven p orbitals, which aren't counted, often outweigh it.", "Where the asymmetry is near 1, Vzz's sign and axis say little."]}, "run_times": {"this_property": ["r²SCAN single point with electric field gradients (58 atoms, 50 k-points): 64 s on 16 vCPUs (AMD EPYC).", "r²SCAN single point (58 atoms, 50 k-points): 76 s on 16 vCPUs (AMD EPYC).", "Together these used 37 vCPU-minutes."]}}